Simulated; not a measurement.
{"formula": "Ag3Mn4ZrO12", "space_group": "Im-3", "property": "orbital make-up of the electronic states", "method": {"name": "r²SCAN+U (U = 1.7 eV on Mn), with Löwdin's projections of the states", "program": "our DFT code", "known_error": "In our tests on eleven compounds of Cr to Ni, VASP's U, which acts on other orbitals than our DFT code's, gave the d states 1 to 9 points more of the valence edge, in one made the lowest empty state another band's, and moved the d states' centre up by up to 0.4 eV and the anion's p down by up to 0.6 in the five where those were compared, while another choice of orbitals often changes a share by 10 to 60% of itself."}, "notes": ["Our DFT code projects the states on free atoms' orbitals, made orthogonal by Löwdin's method, and our own script averages over energy, so counts and shares are approximate.", "A shell's centre is the mean energy of the middle 80% of its filled states, over all its element's atoms, and its marks are the means around their 10% and 90% points. Its count includes its share of the bonds, so a formally empty shell has one too.", "What a shell has below the lowest energy that is counted, as in the 2s bands of N, O and F, is left out, so its count can be short.", "Energies are from the Fermi level, and states are counted down to −12 eV. A shell may have gaps between its marks, so its centre is a mean and needn't be a level. Weight in a distant band can pull a mark far out, and the centre too.", "The U lowers the filled states of the shell that it acts on and raises the empty ones, so these figures depend on its size.", "Densities of states are of both spins, and are converged to about 5%, except beside narrow peaks and in dips. Those at the Fermi level are averaged over about 0.1 eV, so beside a steep edge they take in its tail.", "The rest of the states lies in shells that aren't named, such as most elements' outer s, or in no orbital, as between the atoms. Most metals' empty p shells aren't projected on, so their neighbours' counts and shares take in part of that weight.", "The remaining notes are on the crystal's structure and ground state.", "r²SCAN+U can choose the wrong magnetic order, or give one to a crystal that really has none."], "caution": "The crystal's structure or ground state is in some doubt; see the notes after the results.", "values": {"filled_shells": {"Ag 4d": {"electrons_per_atom": 9.5, "centre_eV": -3.62, "lower_mark_eV": -6.0, "upper_mark_eV": -1.8}, "Mn 3d": {"electrons_per_atom": 4.8, "centre_eV": -4.7, "lower_mark_eV": -7.0, "upper_mark_eV": -1.7}, "Zr 4d": {"electrons_per_atom": 1.7, "centre_eV": -4.06, "lower_mark_eV": -6.9, "upper_mark_eV": -1.9}, "O 2p": {"electrons_per_atom": 5.0, "centre_eV": -4.19, "lower_mark_eV": -6.8, "upper_mark_eV": -1.7}}, "states_at_the_fermi_level_per_eV_per_atom": 0.18, "mean_states_per_eV_per_atom_in_ranges_from_the_fermi_level": {"−1.5 to 0 eV": 0.2, "−0.3 to 0 eV": 0.2, "0 to 0.3 eV": 0.15, "0 to 1.5 eV": 0.19}, "shares_at_the_fermi_level_percent": {"Mn 3d": 43, "O 2p": 37, "Ag 4d": 10, "Zr 4d": 1, "the rest": 9}, "states_at_the_fermi_level_per_eV_per_atom_of_its_element": {"Ag 4d": 0.12, "Mn 3d": 0.39, "Zr 4d": 0.039, "O 2p": 0.11}}, "structure": {"cell": {"a": 7.444}, "sites": [["Ag", "6b", 0, 0.5, 0.5], ["Mn", "8c", 0.25, 0.25, 0.25], ["Zr", "2a", 0, 0, 0], ["O", "24g", 0, 0.1823, 0.2751]], "relaxed_in": "r²SCAN+U (U = 1.7 eV on Mn)", "starting_structure": "a calculated one from the Open Quantum Materials Database"}, "ground_state": {"method": "r²SCAN+U", "program": "our DFT code", "energy_above_hull_meV_per_atom": 118, "magnetic_order": "ferrimagnetic"}, "notes_on_the_results": {"notes": ["Within 1.5 eV of the Fermi level the density of states, per eV and atom and averaged over about 0.1 eV, is highest (0.57) at −0.45 eV. It stays above half of that from −0.62 to −0.28 eV. Unaveraged, it is under 0.002, as in a gap or a very light band, from about −1.28 to −0.93 eV.", "The remaining notes are on the crystal's structure and ground state.", "The electrons with a U may settle in several states, and this is the lowest that a search found in this cell.", "The crystal comes out as a metal with its U, which suits insulators: a U favours moments, and an order of charges or orbitals that would open a gap can be missed."]}, "run_times": {"this_property": ["Our DFT code, r²SCAN+U single point with density of states (20 atoms, 7×7×7 k-mesh, 13×13×13 k-mesh for the density of states, spin-polarised): 25 s on 16 vCPUs (AMD EPYC)."]}}